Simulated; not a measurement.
{"formula": "Cu2O3", "space_group": "Ia-3", "property": "magnetic ground state among collinear orders", "method": {"name": "r²SCAN", "program": "dft", "known_error": "On oxides and halides that come out as metals without a U in our tests, it told rightly whether a magnet has a net moment or is an antiferromagnet in 25 of 44, and gave moments to 32 of 38 that have no magnetic order. Its competing phases and elements may have used any of our builds. Put on one zero, their energies agreed within 0.13 meV per atom in nine of ten, but about one magnetic run in fifty ended in another state."}, "notes": ["The moments are spins alone, and a site's is that within a sphere whose radius is about 0.4 of its atom's shortest bond.", "A label such as Cu1 counts that element's sites, in the structure's order.", "Without a U, r²SCAN can turn an insulating oxide or halide with moments into a metal.", "r²SCAN can give a metal moments that are too large, or that the real one lacks, and can choose the wrong order."], "caution": "Some of these results are doubtful; see the notes after them.", "structure": {"cell": {"a": 9.205}, "sites": [["Cu", "8a", 0, 0, 0], ["Cu", "24d", 0.2848, 0, 0.25], ["O", "48e", 0.0842, 0.127, 0.6487]], "relaxed_in": "r²SCAN", "starting_structure": "a calculated one from the Alexandria database"}, "values": {"magnetic_order": "antiferromagnetic", "kind_of_order_is_decided_in_this_method": true, "net_moment_μB_per_formula_unit": 0.0, "site_moments_μB": {"Cu1": [0.71, -0.71], "Cu2": [0.13, -0.13, 0.0], "O": [0.15, -0.15, 0.09, -0.09]}, "list_of_orders": [{"order": "the ground state's order (spins opposed in 2/3 of the Cu1–Cu1 pairs at 4.61 Å)", "energy_meV_per_magnetic_atom": -23}, {"order": "spins opposed in half of the Cu1–Cu1 pairs at 4.61 Å", "energy_meV_per_magnetic_atom": -22}, {"order": "parallel spins", "energy_meV_per_magnetic_atom": 0}, {"order": "no moments", "energy_meV_per_magnetic_atom": 53}]}, "ground_state": {"method": "r²SCAN", "program": "dft", "energy_above_hull_meV_per_atom": 92}, "notes_on_the_results": {"notes": ["By their coarse meshes of k-points, the list's energies can be several meV off.", "Another structure of this formula, one from the Materials Project in space group Fdd2, lies 19 meV per atom below the crystal.", "Spins are opposed in 2/3 of the Cu1–Cu1 pairs at 4.60 Å and in 2/3 at 6.51 Å. The spins form alternating (110) layers, 3.3 Å apart.", "This is the lowest state found from 50 collinear starts. The list's distances and energies, per magnetic atom, are from rougher runs with fewer k-points, on the structure relaxed from parallel spins. With the two compared states relaxed and with the full k-points, this state lies 26 meV per magnetic atom below parallel spins. The list leaves out further states, from −13.6 up. The atoms that count as magnetic here are 1/4 of the Cu.", "In its magnetic order, a distortion shifts atoms by up to 0.01 Å, which is averaged out in the structure that is given."]}}